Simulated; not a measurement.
{"formula": "Cr2Fe3Rh4", "space_group": "C2/m", "property": "plasma frequency and Fermi velocity", "method": {"name": "r²SCAN", "program": "The DFT code and BoltzTraP2 26.3.1", "known_error": "In our tests on 28 metals, its plasma frequencies missed the measured ones by 13% in the median and were mostly too high, most of all in the magnets Fe and FeSn, at 1.7 and 2.6 times the measured."}, "notes": ["BoltzTraP2 interpolated the bands from 1499 irreducible k-points. The sums over the Fermi surface are at 300 K, without spin–orbit coupling. The plasma frequency is Drude's, unscreened. All electrons are taken to have one mean free path λ, which isn't calculated. Correlations that make electrons heavier are left out.", "These are the figures of the magnetic order that is given, and can change much with that order.", "The remaining notes are on the crystal's structure and ground state.", "r²SCAN puts the magnetic metals Cr, Fe and Co too low in energy beside many of their compounds, so one that has been made can seem unstable, most of all where that element is among its competing phases.", "r²SCAN can give a metal moments that are too large, or that the real one lacks, and can choose the wrong order."], "structure": {"cell": {"a": 8.563, "b": 2.731, "c": 11.08, "beta": 111.83}, "sites": [["Cr", "4i", 0.4435, 0, 0.7752], ["Fe", "2a", 0, 0, 0], ["Fe", "4i", 0.1124, 0, 0.4476], ["Rh", "4i", 0.2243, 0, 0.8906], ["Rh", "4i", 0.3311, 0, 0.3369]], "relaxed_in": "r²SCAN", "starting_structure": "a calculated one from the Alexandria database"}, "values": {"plasma_frequency_eV": 4.42, "rms_fermi_velocity_1e5_m_per_s": 3.53, "resistivity_times_mean_free_path_1e-16_ohm_m2": 10.2, "lowest_plasma_frequency_eV": 3.47, "highest_plasma_frequency_eV": 5.39, "resistivity_times_mean_free_path_along_best_axis_1e-16_ohm_m2": 6.93, "resistivity_times_mean_free_path_along_worst_axis_1e-16_ohm_m2": 15.9, "spin_polarisation_of_current_percent": 25}, "ground_state": {"method": "r²SCAN", "program": "dft", "energy_above_hull_meV_per_atom": 149, "magnetic_order": "ferrimagnetic"}, "notes_on_the_results": {"notes": ["The plasma frequency is 5.39 eV along b, 4.19 at 19° from a and 3.47 at 19° from the normal to the ab plane, with a root mean square of 4.42.", "The resistivity times λ is 6.93 × 10⁻¹⁶ Ω m² along b, 11.6 at 13° from a and 15.9 at 13° from the normal to the ab plane, with a harmonic mean of 10.2.", "The mean plasma frequency is 3.50 eV for the majority spin and 2.71 eV for the minority spin, which add in squares. In these sums the two spins have 0.25 and 0.55 states per eV and atom, with root-mean-square velocities of 5.00 and 2.61 × 10⁵ m/s. With one relaxation time, the current's spin polarisation is 25%, in favour of the majority spin."]}, "run_times": {"this_property": ["r²SCAN single point with band energies, 9 runs (9 atoms, 756 k-points, spin-polarised): from 42 s (bands at 198 k-points) to 93 s (bands at 320 k-points) on 16 vCPUs (Intel Xeon), summing to 9.3 min.", "BoltzTraP2, band interpolation and Boltzmann transport, 3 runs (9 atoms, 22 bands): from 13 s (198 irreducible k-points) to 20 s (1,499 irreducible k-points) on 4 vCPUs (AMD EPYC), summing to 48 s.", "Together these used 2.5 vCPU-hours."]}}